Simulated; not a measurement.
{"compound": "Pd(C8H8NO)2", "formula": "C16H16N2O2Pd", "g_per_mol": 374.7, "ligands_with_charges_guessed_from_their_bond_lengths": {"C8H8NO": "CC([O-])=Cc1ccccn1, bound by 1 N and 1 O"}, "crystal": "The start is a measured structure (at 298 K, Lisa Brückmann et al., 2012, doi:10.1021/ic201996r; COD 4327863). As it's used here, it's in P2_1/c and is made of molecules, with 2 C16H16N2O2Pd in a primitive cell.", "method": "Plane-wave PAW DFT in VASP 6.6.1, at 520 eV, without spin–orbit coupling. rev-vdW-DF2 relaxed the crystal, with its cell and in its starting symmetry unless a mode at Γ proved clearly unstable, and the free molecule. r²SCAN-D4, r²SCAN+rVV10 and, in all but the dearest crystals, PBE0-D4 are single points on those structures. The compound is taken to stay this crystal and to evaporate whole: melting, other crystal forms, the loss of a ligand and decomposition weren't calculated, so a value doesn't show that it can be sublimed. Each molecule is in a cube that keeps it over 9 Å from its images, with a dipole correction. The crystal's k-mesh is 3×2×2 for its energies, in a primitive cell of 5.8×10.1×12.1 Å. PBE0's exact exchange is cut off at 7 Å in both phases. No larger or smaller molecule was tried in the vapour. Every method shares rev-vdW-DF2's harmonic vibrations. The crystal has no thermal expansion or disorder, which overstates the entropy of sublimation and the pressure. The gas is ideal, with one conformer and any mirror image. Above its melting point the real pressure is the liquid's, which is lower. The vibrations come from finite differences, of 0.015 Å in the gas and 0.015 Å in the crystal, in a cell of 148 atoms at one k-point, with Phonopy and no dipole–dipole correction. Imaginary modes count as real, and none as under 8 cm⁻¹. By our own approximation, each group that can turn has a weak further spring, so that its entropy tends to a free rotor's and doesn't grow without limit.", "known_errors": ["In a check against measurements, rev-vdW-DF2 met our marks for enthalpies and temperatures, but missed our mark for changes between like compounds. They're mostly halides, carbonyls, cyclopentadienyls and β-diketonates, with no amide or alkoxide. Some vibrations, single points and gases' shapes were redone after its first scores.", "On 69 measured crystals the enthalpy's mean error was 13% in rev-vdW-DF2, 13% in r²SCAN-D4, 19% in r²SCAN+rVV10 and 11% in PBE0-D4, with biases of +8%, +3%, +17% and +3%. Part of that is the measurements', as two of one compound differ by 13% on average, in the 39 that have several. In rev-vdW-DF2 the change between 92 like pairs was off by 14 kJ/mol (81% of its mean size), with the right sign in 40 of the 53 changes of 10 kJ/mol or more.", "On 29, the kelvins at which a measured pressure is reached were off by 8%, 12%, 8% and 12%, in that order of methods, and the pressures by a mean 1.0, 1.6, 1.0 and 1.7 powers of ten. For the 16 metal-organics, hypothetical packings included, log10 of the calculated pressure over the measured one averaged +1.2, +1.9, +0.1 and +2.4, and 9 M(acac)3's entropies of sublimation were 12 to 20% too high, which r²SCAN+rVV10's high enthalpies offset.", "Hypothetical packings were off by 24% in 25 enthalpies and 15% in 6 temperatures, in rev-vdW-DF2. The worst temperature, ZrBr4's, was off by -44%.", "A second DFT program, our DFT code, repeated 44 early crystals' static energies on the same structures. It differed by a mean 1.5% in r²SCAN+rVV10, but was always lower in rev-vdW-DF2: by 4 to 7% for compounds with carbon, and by up to 18% for halides.", "In small crystals, 680 eV (six tested) or finer grids (five) moved the static energies by 0.6% at most. Another 3 Å on the least vacuum and the mesh's least repeat (eleven) moved them by up to 0.3%, or 2% in SbI3. A larger cell for the vibrations moved six crystals' entropies by up to 1.6%, and their lowest optical modes by up to 7%, but in 39 whose first cell had forces of over 0.04 eV/Å it moved the entropy by up to 6%, and in 17 of those a low mode by 10 to 58%. ", "For a random 30 early molecules of over 35 atoms, a longer search of the gas's shapes, from another seed, gained at most 0.6 kJ/mol (0.3% of the static energy). "], "spin": {"net_unpaired_electrons": "0", "about": "No other spin of the crystal's own molecule was calculated."}, "sublimation": [{"change": "Pd(C8H8NO)2, crystal → Pd(C8H8NO)2, gas", "static_energy_kJ_per_mol": {"rev-vdW-DF2": 148.7, "r²SCAN-D4": 146.8, "r²SCAN+rVV10": 160.9, "PBE0-D4": 144.5, "range": "16.4 kJ/mol, 11% of their mean size"}, "enthalpy_at_298_K_kJ_per_mol": {"rev-vdW-DF2": 145.0, "r²SCAN-D4": 143.1, "r²SCAN+rVV10": 157.1, "PBE0-D4": 140.8, "range": "16.3 kJ/mol, 11% of their mean size"}, "entropy_at_298_K_and_1_bar_J_per_mol_K": 252, "zero_point_change_kJ_per_mol": -3.1}], "vapour_pressure_over_the_crystal": {"°C": [25, 150, 200, 250], "log10_Pa": {"r²SCAN-D4": [-6.9, 0.4, 2.3, 3.7], "r²SCAN+rVV10": [-9.4, -1.3, 0.7, 2.3], "PBE0-D4": [-6.5, 0.7, 2.5, 4.0]}, "K_at_which_it_is_133_Pa_(1_Torr)": {"rev-vdW-DF2": 475, "r²SCAN-D4": 469, "r²SCAN+rVV10": 516, "PBE0-D4": 461, "range": "55 K, 11% of their mean size"}}, "parts_of_the_first_static_energy_kJ_per_mol": {"parting_the_rigid_molecules_in_rev-vdW-DF2": 152.6, "their_relaxing_in_the_gas_in_rev-vdW-DF2": -3.9, "the_D4_term_of_r²SCAN-D4": 95.0, "the_D4_term_of_PBE0-D4": 167.5}, "in_rev-vdW-DF2": {"mean_bonds_Å": {"measured": {"Pd–O": 1.984, "Pd–N": 2.055}, "relaxed_crystal": {"Pd–O": 2.002, "Pd–N": 2.058}, "gas": {"Pd–O": 1.994, "Pd–N": 2.053}}, "crystal": {"density_g_per_cm3": 1.82, "short_contacts_between_molecules_Å": {"C···H": 2.64, "C···C": 3.3, "H···H": 2.22, "Pd···C": 3.5}, "lowest_optical_modes_at_Γ_cm-1": "31 51 52 55 57 68 72 76 84 96 99 103", "space_group": "P2_1/c", "hall_symbol": "-P 2ybc", "cell_Å_and_degrees": [10.124, 5.846, 13.352, 90.0, 120.08, 90.0], "fractional_sites": "Pd 0.5000 0.5000 0.0000; O 0.6946 0.3310 0.1004; N 0.3804 0.3084 0.0573; C 0.1992 0.0490 0.1190; C 0.1485 0.2619 0.0644; C 0.3406 0.9718 0.1429; C 0.5838 0.0192 0.1495; C 0.2418 0.3835 0.0354; C 0.4349 0.1041 0.1143; C 0.7007 0.1287 0.1444; C 0.8544 0.0149 0.1933; H 0.1296 0.9469 0.1437; H 0.0384 0.3324 0.0450; H 0.3846 0.8081 0.1865; H 0.6087 0.8495 0.1890; H 0.2070 0.5474 0.9904; H 0.8917 0.0211 0.1286; H 0.8497 0.8357 0.2161; H 0.9410 0.1059 0.2711"}, "gas": {"Pd(C8H8NO)2": {"search": "The learned potential OrbMol-v2 relaxed 16 shaken starts, with any groups turned, and no other isomer tried. DFT relaxed the shape that it has in the crystal's start, and the potential's lowest. They ended within 0.3 kJ/mol.", "ligand_atoms_at_bonding_distance": "Pd has 2 N and 2 O", "dipole_D": 0.11, "symmetry_within_0.3_Å": {"symmetry_number": 2, "is_chiral": true}, "lowest_modes_cm-1": "23 30 39 82 84 113 125 125 148 153 191 202", "structure_Å": "Pd -0.070 -0.047 0.059; O 0.145 -1.680 -1.066; O -0.222 1.628 1.131; N -1.578 0.684 -1.127; N 1.423 -0.788 1.258; C -3.614 1.847 -2.656; C 3.492 -1.928 2.759; C -3.341 2.312 -1.362; C 2.751 -2.708 1.860; C -2.879 0.790 -3.146; C 3.163 -0.600 2.907; C -1.197 -0.966 -2.914; C 1.765 1.347 2.435; C -2.323 1.709 -0.648; C 1.742 -2.099 1.138; C -1.860 0.174 -2.370; C 2.098 -0.014 2.169; C -0.318 -1.813 -2.278; C 0.676 2.054 1.976; C 0.197 -3.048 -2.973; C 0.412 3.457 2.459; H -4.398 2.304 -3.263; H 4.309 -2.364 3.338; H -3.898 3.134 -0.914; H 2.954 -3.768 1.710; H -3.074 0.385 -4.140; H 3.702 0.036 3.610; H -1.488 -1.234 -3.930; H 2.413 1.855 3.149; H -2.045 2.055 0.346; H 1.160 -2.649 0.401; H -0.080 -3.943 -2.394; H 1.297 -3.018 -3.020; H -0.205 -3.143 -3.990; H 0.385 4.147 1.601; H -0.574 3.503 2.946; H 1.177 3.795 3.169"}}}, "run_times": ["r²SCAN single point on a molecule, to choose its spin, in VASP (37 atoms): 61 s on 16 vCPUs (AMD EPYC).", "rev-vdW-DF2 relaxation of a crystal and its cell in VASP (74 atoms): 904 s on 16 vCPUs (AMD EPYC).", "rev-vdW-DF2 force constants of a crystal by finite differences in VASP, 2 runs (148 atoms): 2,852 to 3,476 s each on 16 vCPUs (AMD EPYC).", "phonons and free energies from the force constants, in Phonopy (74 atoms): 2 s on 4 vCPUs (Intel Xeon).", "single points on a crystal, up to r²SCAN+rVV10, in VASP (74 atoms): 331 s on 16 vCPUs (AMD EPYC).", "single points on a crystal, up to PBE0, in VASP (74 atoms): 3,863 s on 16 vCPUs (Intel Xeon).", "rev-vdW-DF2 single point on a molecule in its crystal's shape, in VASP (37 atoms): 89 s on 16 vCPUs (AMD EPYC).", "a search of a molecule's shapes, with the learned potential OrbMol-v2 (37 atoms): 32 s on 8 vCPUs (Intel Xeon).", "rev-vdW-DF2 relaxation of a molecule in VASP, 2 runs (37 atoms): 658 to 1,547 s each on 16 vCPUs (AMD EPYC).", "rev-vdW-DF2 force constants of a molecule by finite differences in VASP, 3 runs (37 atoms): 2,151 to 2,335 s each on 16 vCPUs (AMD EPYC, Intel Xeon).", "single points on a molecule, up to r²SCAN+rVV10, in VASP (37 atoms): 348 s on 16 vCPUs (AMD EPYC).", "single points on a molecule, up to PBE0, in VASP (37 atoms): 314 s on 16 vCPUs (AMD EPYC)."]}